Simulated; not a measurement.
{"series": "A molecule breaks one of a surface atom's bonds (the etchant: HF; the proton's relay: NH₃; the surface: β-Si₃N₄(10-10) with 4.5 NH₂ and 4.5 NH per nm²; the site: 1; the atom's end groups at first: F; the kind of bond: one to the solid; the earlier steps' gas: HF)", "what_changes": "the number of earlier steps on that atom", "about": "These values are gathered from the members' own records, and the series may have further members that aren't given here. A pair of members is compared in the methods that have both. The methods disagree on it if two put it in opposite orders, each by more than any stated margin, and it's otherwise too close to tell if one is within that margin. Signs are counted likewise. A percentage is null where the mean size is within the margin. Agreement between methods doesn't show that they're right.", "quantities": [{"quantity": "the barrier from the lowest earlier minimum on the surface to the saddle, in eV", "methods_and_checks": ["Plane-wave PAW DFT on slabs in VASP 6.6.1, with no zero-point terms. A learned potential proposed the structures, r²SCAN+rVV10 converged them, and any other method is a single point on those. Where 17 saddles from the same search were set against experiments, mostly for small molecules on silicon and metals, r²SCAN+rVV10's energy from the gas was off by 0.38 eV on average (70% of their mean size), and too low in 16. Against seven measured activation energies of eliminations from silanes, halodisilanes and germanes in the gas, r²SCAN+rVV10 with zero-point terms was off by 0.18 eV on average (8%), and missed our mark on the changes between like reactions (0.28 eV off, or about 100% of their mean size). On those molecules ωB97M-V (7%) and CCSD(T) (5%) met our marks. The highest step of one atom's removal didn't predict the measured activation energies of eight whole etches of Si and SiO₂, and missed our mark. Three of those, all by halogens or their atoms, had a stage for which no path to a stable product was found, and the other five were off by 0.8 eV on average (about 80%). These checks, and any counts of repeated searches, are from calculations in our DFT code, another code. The quickest 26 of 28 steps that were searched afresh in both codes had the same sort of outcome, though in one a search found only a part of the path. Their r²SCAN+rVV10 barriers and other energies differed by a mean 0.018 eV (under 2%), and by at most 0.05 eV but for two reaction energies (0.13 and 0.28 eV), whose searches probably found different products. The other 2 weren't compared. RPBE has no dispersion term, so can put a state that dispersion binds, as it does a large adsorbed molecule, far too high. The methods' agreement is therefore also counted without it. A value “on a cluster” is a hybrid's on the slab, corrected to the named method on a cluster that is cut from it, and so isn't independent of that hybrid's."], "members": [{"member": "0, (*N)₃SiF, bond to *N (a back bond)", "r²SCAN+rVV10": 1.19, "CCSD(T) on a cluster": 1.3, "HSE06-D3(BJ)": 1.33, "rev-vdW-DF2": 1.21, "RPBE": 1.47, "ωB97M-V on a cluster": 1.27}, {"member": "2, (*N)SiF₃, bond to *N (a back bond)", "r²SCAN+rVV10": 0.97, "HSE06-D3(BJ)": 1.08, "rev-vdW-DF2": 0.94, "RPBE": 1.0, "ωB97M-V on a cluster": 1.05}], "agreement": {"margin": 0.03, "all methods but CCSD(T) on a cluster and RPBE and ωB97M-V on a cluster": {"on_each_member's_sign": {"agree": 2, "disagree": 0}, "on_each_pair's_order": {"agree": 1, "disagree": 0}}, "all methods": {"on_each_member's_sign": {"agree": 2, "disagree": 0}, "on_each_pair's_order": {"agree": 1, "disagree": 0}}, "HSE06-D3(BJ) against r²SCAN+rVV10": {"on_each_member's_sign": {"agree": 2, "disagree": 0}, "on_each_pair's_order": {"agree": 1, "disagree": 0}, "mean_difference": 0.125, "mean_absolute_difference_as_percent_of_the_mean_size": 11.6, "mean_absolute_difference_in_changes_between_members_as_percent_of_their_mean_size": 13.6}, "rev-vdW-DF2 against r²SCAN+rVV10": {"on_each_member's_sign": {"agree": 2, "disagree": 0}, "on_each_pair's_order": {"agree": 1, "disagree": 0}, "mean_difference": -0.005, "mean_absolute_difference_as_percent_of_the_mean_size": 2.3, "mean_absolute_difference_in_changes_between_members_as_percent_of_their_mean_size": 22.7}, "RPBE against r²SCAN+rVV10": {"on_each_member's_sign": {"agree": 2, "disagree": 0}, "on_each_pair's_order": {"agree": 1, "disagree": 0}, "mean_difference": 0.155, "mean_absolute_difference_as_percent_of_the_mean_size": 14.4, "mean_absolute_difference_in_changes_between_members_as_percent_of_their_mean_size": 113.6}, "ωB97M-V on a cluster against r²SCAN+rVV10": {"on_each_member's_sign": {"agree": 2, "disagree": 0}, "on_each_pair's_order": {"agree": 1, "disagree": 0}, "mean_difference": 0.08, "mean_absolute_difference_as_percent_of_the_mean_size": 7.4, "mean_absolute_difference_in_changes_between_members_as_percent_of_their_mean_size": 0.0}}}, {"quantity": "the largest rise on the whole way from the reactants to the products, any desorption included, in eV", "methods_and_checks": ["Plane-wave PAW DFT on slabs in VASP 6.6.1, with no zero-point terms. A learned potential proposed the structures, r²SCAN+rVV10 converged them, and any other method is a single point on those. Where 17 saddles from the same search were set against experiments, mostly for small molecules on silicon and metals, r²SCAN+rVV10's energy from the gas was off by 0.38 eV on average (70% of their mean size), and too low in 16. Against seven measured activation energies of eliminations from silanes, halodisilanes and germanes in the gas, r²SCAN+rVV10 with zero-point terms was off by 0.18 eV on average (8%), and missed our mark on the changes between like reactions (0.28 eV off, or about 100% of their mean size). On those molecules ωB97M-V (7%) and CCSD(T) (5%) met our marks. The highest step of one atom's removal didn't predict the measured activation energies of eight whole etches of Si and SiO₂, and missed our mark. Three of those, all by halogens or their atoms, had a stage for which no path to a stable product was found, and the other five were off by 0.8 eV on average (about 80%). These checks, and any counts of repeated searches, are from calculations in our DFT code, another code. The quickest 26 of 28 steps that were searched afresh in both codes had the same sort of outcome, though in one a search found only a part of the path. Their r²SCAN+rVV10 barriers and other energies differed by a mean 0.018 eV (under 2%), and by at most 0.05 eV but for two reaction energies (0.13 and 0.28 eV), whose searches probably found different products. The other 2 weren't compared. RPBE has no dispersion term, so can put a state that dispersion binds, as it does a large adsorbed molecule, far too high. The methods' agreement is therefore also counted without it. A value “on a cluster” is a hybrid's on the slab, corrected to the named method on a cluster that is cut from it, and so isn't independent of that hybrid's."], "members": [{"member": "0, (*N)₃SiF, bond to *N (a back bond)", "r²SCAN+rVV10": 1.19, "CCSD(T) on a cluster": 1.3, "HSE06-D3(BJ)": 1.33, "rev-vdW-DF2": 1.21, "RPBE": 1.47, "ωB97M-V on a cluster": 1.27}, {"member": "2, (*N)SiF₃, bond to *N (a back bond)", "note": "It includes the relay's own desorption.", "r²SCAN+rVV10": 1.66, "HSE06-D3(BJ)": 1.64, "rev-vdW-DF2": 1.52, "RPBE": 1.0, "ωB97M-V on a cluster": 1.59}], "agreement": {"margin": 0.03, "all methods but CCSD(T) on a cluster and RPBE and ωB97M-V on a cluster": {"on_each_member's_sign": {"agree": 2, "disagree": 0}, "on_each_pair's_order": {"agree": 1, "disagree": 0}}, "all methods": {"on_each_member's_sign": {"agree": 2, "disagree": 0}, "on_each_pair's_order": {"agree": 0, "disagree": 1}}, "HSE06-D3(BJ) against r²SCAN+rVV10": {"on_each_member's_sign": {"agree": 2, "disagree": 0}, "on_each_pair's_order": {"agree": 1, "disagree": 0}, "mean_difference": 0.06, "mean_absolute_difference_as_percent_of_the_mean_size": 5.6, "mean_absolute_difference_in_changes_between_members_as_percent_of_their_mean_size": 34.0}, "rev-vdW-DF2 against r²SCAN+rVV10": {"on_each_member's_sign": {"agree": 2, "disagree": 0}, "on_each_pair's_order": {"agree": 1, "disagree": 0}, "mean_difference": -0.06, "mean_absolute_difference_as_percent_of_the_mean_size": 5.6, "mean_absolute_difference_in_changes_between_members_as_percent_of_their_mean_size": 34.0}, "RPBE against r²SCAN+rVV10": {"on_each_member's_sign": {"agree": 2, "disagree": 0}, "on_each_pair's_order": {"agree": 0, "disagree": 1}, "mean_difference": -0.19, "mean_absolute_difference_as_percent_of_the_mean_size": 33.0, "mean_absolute_difference_in_changes_between_members_as_percent_of_their_mean_size": 200.0}, "ωB97M-V on a cluster against r²SCAN+rVV10": {"on_each_member's_sign": {"agree": 2, "disagree": 0}, "on_each_pair's_order": {"agree": 1, "disagree": 0}, "mean_difference": 0.005, "mean_absolute_difference_as_percent_of_the_mean_size": 5.3, "mean_absolute_difference_in_changes_between_members_as_percent_of_their_mean_size": 31.9}}}, {"quantity": "the saddle's energy from the gas, in eV", "methods_and_checks": ["Plane-wave PAW DFT on slabs in VASP 6.6.1, with no zero-point terms. A learned potential proposed the structures, r²SCAN+rVV10 converged them, and any other method is a single point on those. Where 17 saddles from the same search were set against experiments, mostly for small molecules on silicon and metals, r²SCAN+rVV10's energy from the gas was off by 0.38 eV on average (70% of their mean size), and too low in 16. Against seven measured activation energies of eliminations from silanes, halodisilanes and germanes in the gas, r²SCAN+rVV10 with zero-point terms was off by 0.18 eV on average (8%), and missed our mark on the changes between like reactions (0.28 eV off, or about 100% of their mean size). On those molecules ωB97M-V (7%) and CCSD(T) (5%) met our marks. The highest step of one atom's removal didn't predict the measured activation energies of eight whole etches of Si and SiO₂, and missed our mark. Three of those, all by halogens or their atoms, had a stage for which no path to a stable product was found, and the other five were off by 0.8 eV on average (about 80%). These checks, and any counts of repeated searches, are from calculations in our DFT code, another code. The quickest 26 of 28 steps that were searched afresh in both codes had the same sort of outcome, though in one a search found only a part of the path. Their r²SCAN+rVV10 barriers and other energies differed by a mean 0.018 eV (under 2%), and by at most 0.05 eV but for two reaction energies (0.13 and 0.28 eV), whose searches probably found different products. The other 2 weren't compared. RPBE has no dispersion term, so can put a state that dispersion binds, as it does a large adsorbed molecule, far too high. The methods' agreement is therefore also counted without it. A value “on a cluster” is a hybrid's on the slab, corrected to the named method on a cluster that is cut from it, and so isn't independent of that hybrid's."], "members": [{"member": "0, (*N)₃SiF, bond to *N (a back bond)", "r²SCAN+rVV10": -0.3, "CCSD(T) on a cluster": 0.08, "HSE06-D3(BJ)": -0.08, "rev-vdW-DF2": -0.22, "RPBE": 0.76, "ωB97M-V on a cluster": -0.04}, {"member": "2, (*N)SiF₃, bond to *N (a back bond)", "r²SCAN+rVV10": -0.58, "HSE06-D3(BJ)": -0.41, "rev-vdW-DF2": -0.56, "RPBE": 0.24, "ωB97M-V on a cluster": -0.37}], "agreement": {"margin": 0.03, "all methods but CCSD(T) on a cluster and RPBE and ωB97M-V on a cluster": {"on_each_member's_sign": {"agree": 2, "disagree": 0}, "on_each_pair's_order": {"agree": 1, "disagree": 0}}, "all methods": {"on_each_member's_sign": {"agree": 0, "disagree": 2}, "on_each_pair's_order": {"agree": 1, "disagree": 0}}, "HSE06-D3(BJ) against r²SCAN+rVV10": {"on_each_member's_sign": {"agree": 2, "disagree": 0}, "on_each_pair's_order": {"agree": 1, "disagree": 0}, "mean_difference": 0.195, "mean_absolute_difference_as_percent_of_the_mean_size": 44.3, "mean_absolute_difference_in_changes_between_members_as_percent_of_their_mean_size": 17.9}, "rev-vdW-DF2 against r²SCAN+rVV10": {"on_each_member's_sign": {"agree": 2, "disagree": 0}, "on_each_pair's_order": {"agree": 1, "disagree": 0}, "mean_difference": 0.05, "mean_absolute_difference_as_percent_of_the_mean_size": 11.4, "mean_absolute_difference_in_changes_between_members_as_percent_of_their_mean_size": 21.4}, "RPBE against r²SCAN+rVV10": {"on_each_member's_sign": {"agree": 0, "disagree": 2}, "on_each_pair's_order": {"agree": 1, "disagree": 0}, "mean_difference": 0.94, "mean_absolute_difference_as_percent_of_the_mean_size": 213.6, "mean_absolute_difference_in_changes_between_members_as_percent_of_their_mean_size": 85.7}, "ωB97M-V on a cluster against r²SCAN+rVV10": {"on_each_member's_sign": {"agree": 2, "disagree": 0}, "on_each_pair's_order": {"agree": 1, "disagree": 0}, "mean_difference": 0.235, "mean_absolute_difference_as_percent_of_the_mean_size": 53.4, "mean_absolute_difference_in_changes_between_members_as_percent_of_their_mean_size": 17.9}}}, {"quantity": "the adsorption energy, in eV", "methods_and_checks": ["Plane-wave PAW DFT on slabs in VASP 6.6.1, with no zero-point terms. A learned potential proposed the structures, r²SCAN+rVV10 converged them, and any other method is a single point on those. Where 17 saddles from the same search were set against experiments, mostly for small molecules on silicon and metals, r²SCAN+rVV10's energy from the gas was off by 0.38 eV on average (70% of their mean size), and too low in 16. Against seven measured activation energies of eliminations from silanes, halodisilanes and germanes in the gas, r²SCAN+rVV10 with zero-point terms was off by 0.18 eV on average (8%), and missed our mark on the changes between like reactions (0.28 eV off, or about 100% of their mean size). On those molecules ωB97M-V (7%) and CCSD(T) (5%) met our marks. The highest step of one atom's removal didn't predict the measured activation energies of eight whole etches of Si and SiO₂, and missed our mark. Three of those, all by halogens or their atoms, had a stage for which no path to a stable product was found, and the other five were off by 0.8 eV on average (about 80%). These checks, and any counts of repeated searches, are from calculations in our DFT code, another code. The quickest 26 of 28 steps that were searched afresh in both codes had the same sort of outcome, though in one a search found only a part of the path. Their r²SCAN+rVV10 barriers and other energies differed by a mean 0.018 eV (under 2%), and by at most 0.05 eV but for two reaction energies (0.13 and 0.28 eV), whose searches probably found different products. The other 2 weren't compared. RPBE has no dispersion term, so can put a state that dispersion binds, as it does a large adsorbed molecule, far too high. The methods' agreement is therefore also counted without it. A value “on a cluster” is a hybrid's on the slab, corrected to the named method on a cluster that is cut from it, and so isn't independent of that hybrid's."], "members": [{"member": "0, (*N)₃SiF, bond to *N (a back bond)", "r²SCAN+rVV10": -1.49, "CCSD(T) on a cluster": -1.22, "HSE06-D3(BJ)": -1.41, "rev-vdW-DF2": -1.43, "RPBE": -0.71, "ωB97M-V on a cluster": -1.3}, {"member": "2, (*N)SiF₃, bond to *N (a back bond)", "r²SCAN+rVV10": -1.55, "HSE06-D3(BJ)": -1.49, "rev-vdW-DF2": -1.5, "RPBE": -0.76, "ωB97M-V on a cluster": -1.38}], "agreement": {"margin": 0.03, "all methods but CCSD(T) on a cluster and RPBE and ωB97M-V on a cluster": {"on_each_member's_sign": {"agree": 2, "disagree": 0}, "on_each_pair's_order": {"agree": 1, "disagree": 0}}, "all methods": {"on_each_member's_sign": {"agree": 2, "disagree": 0}, "on_each_pair's_order": {"agree": 1, "disagree": 0}}, "HSE06-D3(BJ) against r²SCAN+rVV10": {"on_each_member's_sign": {"agree": 2, "disagree": 0}, "on_each_pair's_order": {"agree": 1, "disagree": 0}, "mean_difference": 0.07, "mean_absolute_difference_as_percent_of_the_mean_size": 4.6, "mean_absolute_difference_in_changes_between_members_as_percent_of_their_mean_size": 33.3}, "rev-vdW-DF2 against r²SCAN+rVV10": {"on_each_member's_sign": {"agree": 2, "disagree": 0}, "on_each_pair's_order": {"agree": 1, "disagree": 0}, "mean_difference": 0.055, "mean_absolute_difference_as_percent_of_the_mean_size": 3.6, "mean_absolute_difference_in_changes_between_members_as_percent_of_their_mean_size": 16.7}, "RPBE against r²SCAN+rVV10": {"on_each_member's_sign": {"agree": 2, "disagree": 0}, "on_each_pair's_order": {"agree": 1, "disagree": 0}, "mean_difference": 0.785, "mean_absolute_difference_as_percent_of_the_mean_size": 51.6, "mean_absolute_difference_in_changes_between_members_as_percent_of_their_mean_size": 16.7}, "ωB97M-V on a cluster against r²SCAN+rVV10": {"on_each_member's_sign": {"agree": 2, "disagree": 0}, "on_each_pair's_order": {"agree": 1, "disagree": 0}, "mean_difference": 0.18, "mean_absolute_difference_as_percent_of_the_mean_size": 11.8, "mean_absolute_difference_in_changes_between_members_as_percent_of_their_mean_size": 33.3}}}, {"quantity": "the reaction energy, in eV", "methods_and_checks": ["Plane-wave PAW DFT on slabs in VASP 6.6.1, with no zero-point terms. A learned potential proposed the structures, r²SCAN+rVV10 converged them, and any other method is a single point on those. Where 17 saddles from the same search were set against experiments, mostly for small molecules on silicon and metals, r²SCAN+rVV10's energy from the gas was off by 0.38 eV on average (70% of their mean size), and too low in 16. Against seven measured activation energies of eliminations from silanes, halodisilanes and germanes in the gas, r²SCAN+rVV10 with zero-point terms was off by 0.18 eV on average (8%), and missed our mark on the changes between like reactions (0.28 eV off, or about 100% of their mean size). On those molecules ωB97M-V (7%) and CCSD(T) (5%) met our marks. The highest step of one atom's removal didn't predict the measured activation energies of eight whole etches of Si and SiO₂, and missed our mark. Three of those, all by halogens or their atoms, had a stage for which no path to a stable product was found, and the other five were off by 0.8 eV on average (about 80%). These checks, and any counts of repeated searches, are from calculations in our DFT code, another code. The quickest 26 of 28 steps that were searched afresh in both codes had the same sort of outcome, though in one a search found only a part of the path. Their r²SCAN+rVV10 barriers and other energies differed by a mean 0.018 eV (under 2%), and by at most 0.05 eV but for two reaction energies (0.13 and 0.28 eV), whose searches probably found different products. The other 2 weren't compared. RPBE has no dispersion term, so can put a state that dispersion binds, as it does a large adsorbed molecule, far too high. The methods' agreement is therefore also counted without it. A value “on a cluster” is a hybrid's on the slab, corrected to the named method on a cluster that is cut from it, and so isn't independent of that hybrid's."], "members": [{"member": "0, (*N)₃SiF, bond to *N (a back bond)", "note": "It's to the lowest product found. The path's own is -0.41 eV in r²SCAN+rVV10.", "r²SCAN+rVV10": -0.69, "HSE06-D3(BJ)": -0.49, "rev-vdW-DF2": -0.61, "RPBE": -0.3}, {"member": "2, (*N)SiF₃, bond to *N (a back bond)", "r²SCAN+rVV10": -0.4, "HSE06-D3(BJ)": -0.24, "rev-vdW-DF2": -0.38, "RPBE": -1.07, "ωB97M-V on a cluster": -0.31}], "agreement": {"margin": 0.03, "all methods but RPBE and ωB97M-V on a cluster": {"on_each_member's_sign": {"agree": 2, "disagree": 0}, "on_each_pair's_order": {"agree": 1, "disagree": 0}}, "all methods": {"on_each_member's_sign": {"agree": 2, "disagree": 0}, "on_each_pair's_order": {"agree": 0, "disagree": 1}}, "HSE06-D3(BJ) against r²SCAN+rVV10": {"on_each_member's_sign": {"agree": 2, "disagree": 0}, "on_each_pair's_order": {"agree": 1, "disagree": 0}, "mean_difference": 0.18, "mean_absolute_difference_as_percent_of_the_mean_size": 33.0, "mean_absolute_difference_in_changes_between_members_as_percent_of_their_mean_size": 13.8}, "rev-vdW-DF2 against r²SCAN+rVV10": {"on_each_member's_sign": {"agree": 2, "disagree": 0}, "on_each_pair's_order": {"agree": 1, "disagree": 0}, "mean_difference": 0.05, "mean_absolute_difference_as_percent_of_the_mean_size": 9.2, "mean_absolute_difference_in_changes_between_members_as_percent_of_their_mean_size": 20.7}, "RPBE against r²SCAN+rVV10": {"on_each_member's_sign": {"agree": 2, "disagree": 0}, "on_each_pair's_order": {"agree": 0, "disagree": 1}, "mean_difference": -0.14, "mean_absolute_difference_as_percent_of_the_mean_size": 97.2, "mean_absolute_difference_in_changes_between_members_as_percent_of_their_mean_size": 365.5}}}]}